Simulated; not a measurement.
{"formula": "ZrCo2Cu", "space_group": "P4/mmm", "property": "plasma frequency and Fermi velocity", "method": {"name": "r²SCAN", "program": "The DFT code and BoltzTraP2 26.3.1", "known_error": "In our tests on 28 metals, its plasma frequencies missed the measured ones by 13% in the median and were mostly too high, most of all in the magnets Fe and FeSn, at 1.7 and 2.6 times the measured."}, "notes": ["BoltzTraP2 interpolated the bands from 343 irreducible k-points. The sums over the Fermi surface are at 300 K, without spin–orbit coupling. The plasma frequency is Drude's, unscreened. All electrons are taken to have one mean free path λ, which isn't calculated. Correlations that make electrons heavier are left out.", "These are the figures of the magnetic order that is given, and can change much with that order.", "The remaining notes are on the crystal's structure and ground state.", "r²SCAN puts the magnetic metals Cr, Fe and Co too low in energy beside many of their compounds, so one that has been made can seem unstable, most of all where that element is among its competing phases.", "r²SCAN can give a metal moments that are too large, or that the real one lacks, and can choose the wrong order."], "structure": {"cell": {"a": 3.847, "c": 3.528}, "sites": [["Zr", "1a", 0, 0, 0], ["Co", "2e", 0, 0.5, 0.5], ["Cu", "1c", 0.5, 0.5, 0]], "relaxed_in": "r²SCAN", "starting_structure": "a calculated one from the Alexandria database"}, "values": {"plasma_frequency_eV": 3.6, "rms_fermi_velocity_1e5_m_per_s": 3.92, "resistivity_times_mean_free_path_1e-16_ohm_m2": 17.3, "lowest_plasma_frequency_eV": 3.21, "highest_plasma_frequency_eV": 3.79, "resistivity_times_mean_free_path_along_best_axis_1e-16_ohm_m2": 15.6, "resistivity_times_mean_free_path_along_worst_axis_1e-16_ohm_m2": 22.1, "spin_polarisation_of_current_percent": -26}, "ground_state": {"method": "r²SCAN", "program": "dft", "energy_above_hull_meV_per_atom": 194, "magnetic_order": "ferromagnetic"}, "notes_on_the_results": {"notes": ["The plasma frequency is 3.79 eV in the ab plane and 3.21 along c, with a root mean square of 3.60.", "The resistivity times λ is 15.6 × 10⁻¹⁶ Ω m² in the ab plane and 22.1 along c, with a harmonic mean of 17.3.", "The mean plasma frequency is 2.19 eV for the majority spin and 2.86 eV for the minority spin, which add in squares. In these sums the two spins have 0.03 and 0.39 states per eV and atom, with root-mean-square velocities of 8.55 and 3.24 × 10⁵ m/s. With one relaxation time, the current's spin polarisation is 26%, in favour of the minority spin."]}, "run_times": {"this_property": ["r²SCAN single point with band energies, 3 runs (4 atoms, 4,056 k-points, spin-polarised): from 7 s (bands at 140 k-points) to 13 s (bands at 320 k-points) on 16 vCPUs, summing to 30 s.", "BoltzTraP2, band interpolation and Boltzmann transport, 2 runs (4 atoms, 12 bands): 18 s (140 irreducible k-points) and 19 s (343 irreducible k-points) on 4 vCPUs (Intel Xeon).", "Together these used 10 vCPU-minutes."]}}